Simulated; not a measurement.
{"formula": "Sr2AuBi", "space_group": "Fm-3m", "property": "infrared spectrum", "method": {"name": "r²SCAN+rVV10, from the harmonic vibrations at Γ and the Born charges, with the response to a field in r²SCAN", "program": "dft", "known_error": "In our tests of r²SCAN on 200 measured infrared and Raman lines of 41 crystals, half of the frequencies were within 1.6% and nine in ten within 7%, soft ones worst, but no intensity was compared with a measurement."}, "notes": ["By symmetry, the optical modes are T2g, seen in Raman spectra alone; and 2T1u, seen in infrared spectra alone.", "Only a few kinds of bond are examined in naming a mode's motion, so it may also stretch others.", "The lines are at their harmonic, transverse frequencies. Stability away from Γ wasn't calculated. Intensities are areas, averaged over directions and for a mole of the formula as it's written. A relative one has the largest as 100, and is null where symmetry forbids the line. Only the main shares of the kinetic energy are given.", "The values leave out spin–orbit coupling.", "The remaining notes are on the crystal's structure and ground state.", "Without spin–orbit coupling, the gap in r²SCAN+rVV10 of a compound of Pb, Bi or Po can be far wider than the real one, as it is in PbTe and Bi₂Te₃.", "With spin–orbit coupling a gap in r²SCAN+rVV10 is usually too narrow, so it needn't be nearer the real one than the gap without."], "structure": {"cell": {"a": 7.91}, "sites": [["Sr", "8c", 0.25, 0.25, 0.25], ["Au", "4a", 0, 0, 0], ["Bi", "4b", 0.5, 0.5, 0.5]], "relaxed_in": "r²SCAN+rVV10", "starting_structure": "a calculated one from the Materials Project"}, "values": {"infrared_active_lines": 2, "strongest_line_cm-1": 102, "its_intensity_km_per_mol": 767, "total_intensity_km_per_mol": 774, "highest_polar_longitudinal_frequency_cm-1": 123, "lines": [{"frequency_cm-1": 40, "symmetry": "T1u", "relative_intensity": 0, "raman_active": false, "kinetic_energy": "Au 66%, Bi 22%"}, {"frequency_cm-1": 102, "symmetry": "T1u", "relative_intensity": 100, "raman_active": false, "kinetic_energy": "Sr 58%, Bi 42%", "motion": "stretches Sr–Bi"}, {"frequency_cm-1": 119, "symmetry": "T2g", "relative_intensity": null, "raman_active": true, "kinetic_energy": "Sr 100%"}]}, "ground_state": {"method": "r²SCAN+rVV10", "program": "dft", "energy_above_hull_meV_per_atom": 39, "magnetic_order": "none"}, "notes_on_the_results": {"notes": ["The Born charges, as means over directions and each element's atoms, are 2.69 for Sr, −0.93 for Au and −4.45 for Bi. A flat surface's strongest phonon polariton, at which the permittivity is −1, lies at 122 cm⁻¹."]}, "run_times": {"this_property": ["r²SCAN+rVV10 finite-difference Γ-point phonons with their ground state (4 atoms, 7×7×7 k-mesh): 21 s on 4 vCPUs (AMD EPYC).", "r²SCAN DFPT permittivity and Born charges with their ground state (4 atoms, 7×7×7 k-mesh, 11×11×11 k-mesh for the density and further k-points of its own for the field's response): 1.7 min on 4 vCPUs (Intel Xeon Platinum 8259CL).", "Together these used 8.3 vCPU-minutes."]}}